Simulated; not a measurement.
{"formula": "SrCuScS3", "space_group": "Cmcm", "property": "point defect", "of": {"defect": "Mg on Cu's site"}, "method": {"name": "HSE06 supercell at one k-point, with the atoms held where r²SCAN left them after a search in PBEsol, and corrected for its size", "program": "VASP 6.6.1, with our DFT code for the band gap and the permittivities, and pydefect 0.10.1 for the correction"}, "notes": ["Charges from +1 to −1 were calculated, in a supercell of 60 atoms whose images lie 9.7 Å apart. There, at one mean-value k-point, away from Γ, VASP relaxed eight defect structures with PBEsol, and then, with r²SCAN, the best at each charge that the defect held. A relaxation stops, often at its first step in the second functional, once it is predicted to gain under 4 meV more in the first or 8 meV in the second, and that gain is counted. One that runs out of steps may have up to 50 meV left. The size correction (after Kumagai and Oba) uses a static permittivity of 13 to 21 by axis.", "Only the nearest neighbours are listed, so longer bonds may be left out.", "A shallow level's depth isn't the hybrid's own, since the model takes its mass and permittivity from the study in r²SCAN.", "The remaining notes are on the crystal's structure and ground state.", "r²SCAN puts Cu's and Ag's filled d levels too high, so such a compound's gap is typically 0.6 to 1.1 eV too narrow, and can close."], "caution": "Some of these results are doubtful; see the notes after them.", "values": {"host_band_gap_eV": 1.89, "stable_charges": [1, 0], "transition_levels": [{"charges": "+1/0", "above_valence_band_eV": 1.85, "below_conduction_band_eV": 0.04, "kind": "shallow donor"}]}, "structure": {"cell": {"a": 3.827, "b": 12.906, "c": 9.744}, "sites": [["Sr", "4c", 0, 0.2522, 0.25], ["Cu", "4c", 0, 0.5292, 0.25], ["Sc", "4a", 0, 0, 0], ["S", "4c", 0, 0.9275, 0.25], ["S", "8f", 0, 0.3679, 0.5587]], "relaxed_in": "r²SCAN", "starting_structure": "a calculated one, made by putting other elements into a structure from the Materials Project or the Crystallography Open Database and relaxing it with the learned potential PET-OMat"}, "ground_state": {"method": "r²SCAN", "program": "our DFT code", "energy_above_hull_meV_per_atom": 0, "magnetic_order": "none"}, "notes_on_the_results": {"notes": ["VASP then ran HSE06 on two of the defect's structures and on the perfect cell, with the atoms held. Those are the states that were stable in r²SCAN or might become so, and the hybrid hasn't tested any other charge. The valence-band top is the perfect cell's highest level, moved by r²SCAN's step from its k-point to the true top, and the gap of 1.9 eV is HSE06's by our DFT code.", "As the Fermi level rises through the gap, the defect's charge goes from +1 to 0. (+1/0) is shallow: no deeper state of its electron was found, and a hydrogen-like model with a calculated band mass of 0.76 free-electron masses binds it by roughly 0.035 eV. No negative state was found to be stable in the gap.", "Counting from the valence-band top, the study from r²SCAN's energies, in the same gap, has (+1/0) shallow, about 0.035 eV from the conduction-band bottom by a hydrogen-like model.", "At a charge of +1, it has 4 S at 2.34 Å, where Cu had 4 S at 2.29 to 2.32 Å.", "In HSE06 some of the charge is in a band at a charge of 0, so that state is left out.", "At a charge of −1 the extra electrons spread widely from each of the search's usual starting structures that settled in PBEsol, whose conduction band lies too low. So three distorted starting structures were relaxed again at a k-point where that band lies 0.33 eV higher. None gave a settled structure with those electrons localised in the gap. A DX centre isn't ruled out.", "These further numbers aren't settled. A state at a charge of 0 isn't counted, since some of the charge is in a band. If it is counted, then by HSE06's own states, at +1 and 0, (+1/0) lies 0.11 eV inside the conduction band. The energy of so spread an electron depends on the cell. At its one k-point, the perfect crystal's lowest empty level lies 0.32 eV above the conduction-band bottom, and the electron gains up to 0.11 eV by exchange with itself."], "on_the_method": {"known_error": "Twenty donors' levels were 0.13 eV from measured ones on average, but the eight deeper than 0.1 eV were 0.3 off and the worst 1.2."}}, "run_times": {"this_property": ["Our DFT code, r²SCAN single point (12 atoms, 48 k-points): 9 s on 4 vCPUs (Intel Xeon).", "Our DFT code, HSE06 single point with band energies (12 atoms, 96 k-points, bands at 1 k-point): 73 s on 16 vCPUs (AMD EPYC).", "Our DFT code, r²SCAN single point with band energies (12 atoms, 96 k-points, bands at 4 k-points): 16 s on 4 vCPUs (Intel Xeon).", "Our DFT code, r²SCAN DFPT Γ-point phonons, permittivity and Born charges with their ground state (12 atoms, 96 k-points, further k-points of its own for the field's response): 53 s on 16 vCPUs (AMD EPYC).", "pydefect, finite-size charge corrections, 8 runs: 2 to 3 s each on 4 vCPUs, summing to 21 s.", "Its runs, timed or not, include those on the perfect crystal, and the semilocal search for the defect's structures."]}}